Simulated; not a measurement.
{"material": "SrTiO₃/AgNb₀.₇₅Sb₀.₂₅O₃ on AgNb₀.₇₅Sb₀.₂₅O₃(001)", "family": "junctions of perovskite oxides", "design": {"substrate": "AgNb0.75Sb0.25O3", "face": "001", "first": "SrTiO3", "second": "AgNb0.75Sb0.25O3"}, "junction": "SrTiO₃/AgNb₀.₇₅Sb₀.₂₅O₃ on AgNb₀.₇₅Sb₀.₂₅O₃(001)", "structure": "perovskite", "substrate": "AgNb₀.₇₅Sb₀.₂₅O₃", "face": "(001)", "method": {"program": "dft", "version": "0.2.0 for most permittivities and relaxations of superlattices", "settings": "PAW at 520 eV. Each layer is relaxed in r²SCAN as a strained bulk crystal. Its band edges are those of a dielectric-dependent hybrid, which is PBE0 with its share of exact exchange set once to the inverse of the layer's electronic permittivity in r²SCAN. r²SCAN adds the shifts from a finer k-mesh and from spin–orbit coupling. The potentials at the atoms of an r²SCAN superlattice line up the two layers, whose middles are held while the interfaces relax, and the barriers are the mean of its two interfaces'."}, "check_against_measurements": {"summary": "The barrier for holes was compared with five measured junctions (Schafranek et al., 2011; Treske et al., 2015; Baniecki et al., 2017; Kim et al., 2019; Hoffmann et al., 2026), which are too few for a verdict. Two of the five are photoemission values that their authors think 0.3 and 0.4 eV too small, and two more junctions were left out since laboratories disagree. Its mean error was 0.58 eV in a value, more than the measured values' mean size of 0.34 eV, and 0.43 eV in a change between two junctions, which beats predicting no change (0.73 eV) only through one of the five. Two barriers calculated as 1.1 eV were measured as 0.16 and 0.30 eV, and one calculated as −0.54 eV as 0.15 eV. HSE06, which hadn't been chosen beforehand, did better on the same five, with 0.37 eV in a value and 0.16 eV in a change. The barrier for electrons did worse than predicting no change, with a mean error of 1.2 eV on six junctions, whose values were derived from valence offsets and gaps, or from tunnelling fits that their authors call underestimates (Kim et al., 2017 and 2019; Cho et al., 2021). Alloys and the gaps are unchecked.", "properties": {"barrier for holes": {"bar": "missed, with too few cases, an error in a change of 0.43 eV, against a bar of 0.35 and 0.73 for predicting no change, and an error in a value of 0.58 eV, against a bar of 0.17", "least_change_taken_as_resolved": "0.75 eV"}}, "failed": {"barrier for electrons": "an error in a change of 0.83 eV, against a bar of 0.13 and 0.27 for predicting no change"}}, "warnings": "An alloy is one small ordered cell, the interfaces are undoped, and the atoms don't vibrate. Whether a layer could be grown, or would relax its strain, separate or take another structure, is untested. Each bulk layer keeps a centre of inversion, so a ferroelectric is calculated unpolarised. The superlattice's free planes can polarise. In five junctions with a titanate, barring their moves in the plane changed the r²SCAN line-up by up to 0.05 eV. Relaxed in the DFT code's r²SCAN, eleven alloys' lattice constants lay from 0.1% below to 0.8% above the interpolated ones, so an alloy's strains can be out by that much. Two B cations in equal amounts are in rock-salt order, whose gap may be far from a random alloy's. The layers share an AO plane at one interface and a BO₂ plane at the other, and the barriers are the mean of the two. Those planes leave no charge even where the cations' valences differ, so any electron gas is left out.", "definitions": "The barrier for electrons is the second layer's conduction edge less the first's, and that for holes is the first's valence edge less the second's. Of the four methods, the last is the result, and the only one that the check against measurements speaks of. The substrate only sets the lattice in the plane. Strain is positive under tension, against a lattice that in an alloy is interpolated linearly between calculated ones.", "barriers_from_the_first_layer_into_the_second_eV": {"r²SCAN": {"electrons": -0.389, "holes": -0.255}, "HSE06": {"electrons": -0.605, "holes": -0.095}, "dielectric-dependent hybrid": {"electrons": -0.565, "holes": -0.253}, "that hybrid with spin–orbit coupling": {"electrons": -0.56, "holes": -0.31}}, "calculated_alignment": "straddling (type I)", "layers": [{"material": "SrTiO₃", "is_an_ordered_model_of_an_alloy": false, "strains_along_the_cell_vectors_in_the_plane_percent": [0.42, 0.42], "principal_strains_in_the_plane_percent": [0.42, 0.42], "strain_along_the_growth_percent": -0.34, "mean_bonds_A": {"Ti–O": 1.959}, "mean_B_O_B_angles_degrees": {"in the plane": 174.7, "across the plane": 172.4}, "electronic_permittivity_r2scan": 5.65, "share_of_exact_exchange": 0.177, "orbitals_of_the_edges_r2scan": {"valence": {"O 2p": 0.995, "Ti 3d": 0.005}, "conduction": {"O 2p": 0.006, "Ti 3d": 0.994}}, "gap_eV": {"r²SCAN": 2.298, "HSE06": 3.374, "dielectric-dependent hybrid": 3.449, "that hybrid with spin–orbit coupling": 3.439}, "structure_before_relaxing_A": {"symbols": ["O", "O", "O", "O", "O", "O", "O", "O", "O", "O", "O", "O", "Ti", "Ti", "Ti", "Ti", "Sr", "Sr", "Sr", "Sr"], "cell": [[5.547, 0.0, 0.0], [0.0, 5.547, 0.0], [0.0, 0.0, 7.792549]], "positions": [[1.248075, 1.525425, -0.194817], [4.021575, 1.248075, 0.194817], [1.525425, 4.298925, -0.194817], [4.298925, 4.021575, 0.194817], [0.277346, 0.0, 1.948137], [2.496154, 2.7735, 1.948137], [1.248075, 1.525425, 4.091091], [4.021575, 1.248075, 3.701458], [1.525425, 4.298925, 4.091091], [4.298925, 4.021575, 3.701458], [-0.277346, 0.0, 5.844412], [3.050846, 2.7735, 5.844412], [0.0, 0.0, 0.0], [2.7735, 2.7735, 0.0], [0.0, 0.0, 3.896274], [2.7735, 2.7735, 3.896274], [2.7735, 0.0, 1.948137], [0.0, 2.7735, 1.948137], [2.7735, 0.0, 5.844412], [0.0, 2.7735, 5.844412]]}, "structure_after_relaxing_A": {"symbols": ["O", "O", "O", "O", "O", "O", "O", "O", "O", "O", "O", "O", "Ti", "Ti", "Ti", "Ti", "Sr", "Sr", "Sr", "Sr"], "cell": [[5.547, 0.0, 0.0], [0.0, 5.547, 0.0], [0.0, 0.0, 7.785372]], "positions": [[1.382389, 1.391178, 7.694727], [4.155889, 1.382322, 0.090645], [1.391111, 4.164678, 7.694727], [4.164611, 4.155822, 0.090645], [0.128539, 0.000334, 1.946343], [2.644961, 2.773834, 1.946343], [1.382389, 1.391178, 3.983331], [4.155889, 1.382322, 3.802041], [1.391111, 4.164678, 3.983331], [4.164611, 4.155822, 3.802041], [5.418461, -0.000334, 5.839029], [2.902039, 2.773166, 5.839029], [0.0, -0.0, 0.0], [2.7735, 2.7735, 0.0], [0.0, -0.0, 3.892686], [2.7735, 2.7735, 3.892686], [2.77396, -0.001542, 1.946343], [-0.00046, 2.771958, 1.946343], [2.77304, 0.001542, 5.839029], [0.00046, 2.775042, 5.839029]]}}, {"material": "AgNb₀.₇₅Sb₀.₂₅O₃", "is_an_ordered_model_of_an_alloy": true, "strains_along_the_cell_vectors_in_the_plane_percent": [0.0, 0.0], "principal_strains_in_the_plane_percent": [-0.0, -0.0], "strain_along_the_growth_percent": -0.08, "mean_bonds_A": {"Nb–O": 1.992, "Sb–O": 1.987}, "mean_B_O_B_angles_degrees": {"in the plane": 160.1, "across the plane": 160.1}, "electronic_permittivity_r2scan": 6.3, "share_of_exact_exchange": 0.159, "orbitals_of_the_edges_r2scan": {"valence": {"O 2p": 0.419, "Ag 4d": 0.574}, "conduction": {"Nb 4d": 0.97, "Ag 4d": 0.024}}, "gap_eV": {"r²SCAN": 1.654, "HSE06": 2.674, "dielectric-dependent hybrid": 2.631, "that hybrid with spin–orbit coupling": 2.569}, "structure_before_relaxing_A": {"symbols": ["O", "O", "O", "O", "O", "O", "O", "O", "O", "O", "O", "O", "Nb", "Nb", "Nb", "Sb", "Ag", "Ag", "Ag", "Ag"], "cell": [[5.547, 0.0, 0.0], [0.0, 5.547, 0.0], [0.0, 0.0, 7.844]], "positions": [[1.248075, 1.525425, -0.196116], [4.021575, 1.248075, 0.196116], [1.525425, 4.298925, -0.196116], [4.298925, 4.021575, 0.196116], [0.277327, 0.0, 1.961], [2.496173, 2.7735, 1.961], [1.525425, 1.248075, 4.118116], [4.298925, 1.525425, 3.725884], [1.248075, 4.021575, 4.118116], [4.021575, 4.298925, 3.725884], [-0.277327, 0.0, 5.883], [3.050827, 2.7735, 5.883], [0.0, 0.0, 0.0], [2.7735, 2.7735, 0.0], [0.0, 0.0, 3.922], [2.7735, 2.7735, 3.922], [2.7735, 0.0, 1.961], [0.0, 2.7735, 1.961], [2.7735, 0.0, 5.883], [0.0, 2.7735, 5.883]]}, "structure_after_relaxing_A": {"symbols": ["O", "O", "O", "O", "O", "O", "O", "O", "O", "O", "O", "O", "Nb", "Nb", "Nb", "Sb", "Ag", "Ag", "Ag", "Ag"], "cell": [[5.547, 0.0, 0.0], [0.0, 5.547, 0.0], [-0.003553, 0.126674, 7.837342]], "positions": [[1.212779, 1.684106, 7.605566], [3.987671, 1.217444, 0.231641], [1.555776, 4.45623, 7.605701], [4.330669, 3.989568, 0.231776], [0.328352, 0.036113, 1.961536], [2.413425, 2.807742, 1.966078], [1.562554, 1.281659, 4.175711], [4.326994, 1.623414, 3.664068], [1.216453, 4.050261, 4.173274], [3.980893, 4.392015, 3.661631], [5.215095, 0.090561, 5.875806], [3.130022, 2.865932, 5.871264], [0.0, 0.0, 0.0], [2.7735, 2.7735, 0.0], [-0.001776, 0.063337, 3.918671], [2.771724, 2.836837, 3.918671], [2.757889, 0.033035, 1.946307], [-0.005656, 2.815049, 1.95653], [2.785559, 0.093639, 5.891035], [0.002103, 2.858626, 5.880812]]}}], "superlattice": {"thicknesses_A": {"AgNb₀.₇₅Sb₀.₂₅O₃": 21.6, "SrTiO₃": 25.3}, "atoms_held": [1, 3, 6, 8, 11, 14, 17, 20, 23, 26, 29, 31, 34, 36, 39, 42, 45, 48, 51, 53, 56, 59, 63, 66, 70, 73, 76, 79, 82, 85, 89, 92, 95, 98, 102, 105, 108, 111, 115, 118], "structure_before_relaxing_A": {"symbols": ["O", "O", "O", "O", "O", "O", "O", "O", "O", "O", "O", "O", "O", "O", "O", "O", "O", "O", "O", "O", "O", "O", "O", "O", "O", "O", "O", "O", "O", "O", "O", "O", "O", "Nb", "Nb", "Nb", "Nb", "Nb", "Nb", "Nb", "Nb", "Sb", "Sb", "Sb", "Ag", "Ag", "Ag", "Ag", "Ag", "Ag", "Ag", "Ag", "Ag", "Ag", "Ag", "O", "O", "O", "O", "O", "O", "O", "O", "O", "O", "O", "O", "O", "O", "O", "O", "O", "O", "O", "O", "O", "O", "O", "O", "O", "O", "O", "O", "O", "O", "O", "O", "O", "O", "O", "O", "O", "O", "O", "Ti", "Ti", "Ti", "Ti", "Ti", "Ti", "Ti", "Ti", "Ti", "Ti", "Ti", "Ti", "Ti", "Sr", "Sr", "Sr", "Sr", "Sr", "Sr", "Sr", "Sr", "Sr", "Sr", "Sr", "Sr", "Sr"], "cell": [[5.547, 0.0, 0.0], [0.0, 5.547, 0.0], [-0.009771, 0.348354, 46.855149]], "positions": [[1.206561, 1.905785, 46.623374], [1.212779, 1.684106, 7.605566], [1.209226, 1.81078, 15.442908], [3.984118, 1.344118, 8.068983], [3.980565, 1.470792, 15.906325], [1.549558, 4.677909, 46.623508], [1.555776, 4.45623, 7.605701], [1.552223, 4.582904, 15.443043], [4.327116, 4.116242, 8.069118], [4.323563, 4.242916, 15.90646], [0.328352, 0.036113, 1.961536], [0.324799, 0.162787, 9.798878], [0.321246, 0.289461, 17.63622], [2.413425, 2.807742, 1.966078], [2.409872, 2.934416, 9.80342], [2.406319, 3.06109, 17.640762], [1.562554, 1.281659, 4.175711], [1.559001, 1.408333, 12.013053], [1.555448, 1.535007, 19.850395], [4.326994, 1.623414, 3.664068], [4.323441, 1.750088, 11.50141], [4.319888, 1.876762, 19.338752], [1.216453, 4.050261, 4.173274], [1.2129, 4.176935, 12.010616], [1.209347, 4.303609, 19.847958], [3.980893, 4.392015, 3.661631], [3.97734, 4.518689, 11.498973], [3.973787, 4.645363, 19.336315], [5.215095, 0.090561, 5.875806], [5.211542, 0.217235, 13.713148], [3.130022, 2.865932, 5.871264], [3.126469, 2.992606, 13.708606], [3.122916, 3.11928, 21.545948], [-0.0, -0.0, -0.0], [5.543447, 0.126674, 7.837342], [5.539894, 0.253348, 15.674684], [2.769947, 2.900174, 7.837342], [2.766394, 3.026848, 15.674684], [5.545224, 0.063337, 3.918671], [5.541671, 0.190011, 11.756013], [5.538118, 0.316685, 19.593355], [2.771724, 2.836837, 3.918671], [2.768171, 2.963511, 11.756013], [2.764618, 3.090185, 19.593355], [2.757889, 0.033035, 1.946307], [2.754336, 0.159709, 9.783649], [2.750783, 0.286383, 17.620991], [5.541344, 2.815049, 1.95653], [5.537791, 2.941723, 9.793872], [5.534238, 3.068397, 17.631214], [2.785559, 0.093639, 5.891035], [2.782006, 0.220313, 13.728377], [0.002103, 2.858626, 5.880812], [-0.00145, 2.9853, 13.718154], [5.541997, 3.111974, 21.555496], [1.372618, 1.739532, 23.408388], [1.372618, 1.739531, 31.19376], [1.372618, 1.739532, 38.979132], [4.146118, 1.730676, 23.589678], [4.146118, 1.730675, 31.37505], [4.146118, 1.730676, 39.160422], [4.155889, 1.382322, 0.090645], [1.38134, 4.513031, 23.408388], [1.38134, 4.513031, 31.19376], [1.38134, 4.513031, 38.979132], [4.15484, 4.504175, 23.589678], [4.15484, 4.504175, 31.37505], [4.15484, 4.504175, 39.160422], [4.164611, 4.155822, 0.090645], [0.118768, 0.348688, 25.445376], [0.118768, 0.348688, 33.230748], [0.118768, 0.348688, 41.01612], [2.63519, 3.122188, 25.445376], [2.63519, 3.122188, 33.230748], [2.63519, 3.122188, 41.01612], [1.372618, 1.739532, 27.482364], [1.372618, 1.739531, 35.267736], [1.372618, 1.739532, 43.053108], [4.146118, 1.730675, 27.301075], [4.146118, 1.730676, 35.086446], [4.146118, 1.730676, 42.871818], [1.38134, 4.513031, 27.482364], [1.38134, 4.513031, 35.267736], [1.38134, 4.513031, 43.053108], [4.15484, 4.504175, 27.301075], [4.15484, 4.504175, 35.086446], [4.15484, 4.504175, 42.871818], [5.40869, 0.34802, 21.55269], [5.40869, 0.34802, 29.338062], [5.40869, 0.34802, 37.123434], [5.40869, 0.34802, 44.908806], [2.892268, 3.12152, 29.338062], [2.892268, 3.12152, 37.123434], [2.892268, 3.121519, 44.908806], [5.537229, 0.348354, 23.499033], [5.537229, 0.348354, 31.284406], [5.537229, 0.348354, 39.069778], [2.763729, 3.121853, 23.499033], [2.763729, 3.121853, 31.284406], [2.763729, 3.121853, 39.069778], [2.7735, 2.7735, 0.0], [5.537229, 0.348354, 27.391719], [5.537229, 0.348354, 35.177091], [5.537229, 0.348354, 42.962464], [2.763729, 3.121853, 27.391719], [2.763729, 3.121853, 35.177091], [2.763729, 3.121853, 42.962464], [2.764189, 0.346812, 25.445376], [2.764189, 0.346812, 33.230748], [2.764189, 0.346812, 41.01612], [5.536769, 3.120312, 25.445376], [5.536769, 3.120312, 33.230748], [5.536769, 3.120311, 41.01612], [2.763269, 0.349896, 21.55269], [2.763269, 0.349896, 29.338062], [2.763269, 0.349896, 37.123434], [2.763269, 0.349896, 44.908806], [5.537689, 3.123395, 29.338062], [5.537689, 3.123395, 37.123434], [-0.009311, 3.123395, 44.908806]]}, "structure_after_relaxing_A": {"symbols": ["O", "O", "O", "O", "O", "O", "O", "O", "O", "O", "O", "O", "O", "O", "O", "O", "O", "O", "O", "O", "O", "O", "O", "O", "O", "O", "O", "O", "O", "O", "O", "O", "O", "Nb", "Nb", "Nb", "Nb", "Nb", "Nb", "Nb", "Nb", "Sb", "Sb", "Sb", "Ag", "Ag", "Ag", "Ag", "Ag", "Ag", "Ag", "Ag", "Ag", "Ag", "Ag", "O", "O", "O", "O", "O", "O", "O", "O", "O", "O", "O", "O", "O", "O", "O", "O", "O", "O", "O", "O", "O", "O", "O", "O", "O", "O", "O", "O", "O", "O", "O", "O", "O", "O", "O", "O", "O", "O", "O", "Ti", "Ti", "Ti", "Ti", "Ti", "Ti", "Ti", "Ti", "Ti", "Ti", "Ti", "Ti", "Ti", "Sr", "Sr", "Sr", "Sr", "Sr", "Sr", "Sr", "Sr", "Sr", "Sr", "Sr", "Sr", "Sr"], "cell": [[5.547, 0.0, 0.0], [0.0, 5.547, 0.0], [-0.009771, 0.348354, 46.855149]], "positions": [[1.277356, 1.813204, 46.603103], [1.212779, 1.684106, 7.605566], [1.193124, 1.826747, 15.472482], [3.984118, 1.344118, 8.068983], [3.939352, 1.444437, 15.92167], [1.487828, 4.574658, 46.603344], [1.555776, 4.45623, 7.605701], [1.563945, 4.595517, 15.423557], [4.327116, 4.116242, 8.069118], [4.364589, 4.206754, 15.890181], [0.331247, -0.001074, 1.978478], [0.324799, 0.162787, 9.798878], [0.297566, 0.229647, 17.6256], [2.425038, 2.771632, 1.96238], [2.409872, 2.934416, 9.80342], [2.428283, 3.136155, 17.642584], [1.569803, 1.264226, 4.172752], [1.559001, 1.408333, 12.013053], [1.606999, 1.520423, 19.766919], [4.3521, 1.634194, 3.663843], [4.323441, 1.750088, 11.50141], [4.346061, 1.923245, 19.338413], [1.204846, 4.03715, 4.1747], [1.2129, 4.176935, 12.010616], [1.209639, 4.326012, 19.901544], [3.965654, 4.407086, 3.661076], [3.97734, 4.518689, 11.498973], [3.911406, 4.740789, 19.453891], [5.204287, 0.08591, 5.882045], [5.211542, 0.217235, 13.713148], [3.123337, 2.860823, 5.866535], [3.126469, 2.992606, 13.708606], [3.063718, 3.099393, 21.528654], [0.010813, 0.087227, 0.06471], [5.543447, 0.126674, 7.837342], [5.509639, 0.406021, 15.682861], [2.769947, 2.900174, 7.837342], [2.792151, 3.186176, 15.665933], [5.54313, 0.060168, 3.948043], [5.541671, 0.190011, 11.756013], [5.545811, 0.344379, 19.607525], [2.772223, 2.833559, 3.90171], [2.768171, 2.963511, 11.756013], [2.767203, 3.113398, 19.586855], [2.787652, 0.065285, 1.903285], [2.754336, 0.159709, 9.783649], [2.728089, 0.32736, 17.625285], [5.537499, 2.838299, 1.904558], [5.537791, 2.941723, 9.793872], [5.560566, 3.113308, 17.654475], [2.775674, 0.086537, 5.885842], [2.782006, 0.220313, 13.728377], [-0.004208, 2.850919, 5.876522], [-0.00145, 2.9853, 13.718154], [5.546181, 3.075081, 21.721253], [1.361073, 1.775918, 23.411096], [1.372618, 1.739531, 31.19376], [1.401672, 1.686701, 38.967905], [4.078778, 1.6944, 23.690041], [4.146118, 1.730675, 31.37505], [4.18113, 1.743199, 39.165415], [4.021514, 1.21881, 0.102123], [1.4012, 4.574258, 23.419046], [1.38134, 4.513031, 31.19376], [1.346988, 4.462318, 38.971286], [4.152849, 4.529563, 23.655442], [4.15484, 4.504175, 31.37505], [4.119669, 4.519359, 39.168396], [4.284301, 3.978928, 0.108085], [0.149652, 0.368684, 25.454393], [0.118768, 0.348688, 33.230748], [0.142294, 0.332769, 41.014046], [2.602497, 3.151964, 25.446784], [2.63519, 3.122188, 33.230748], [2.61294, 3.09821, 41.012175], [1.3592, 1.773858, 27.498605], [1.372618, 1.739531, 35.267736], [1.358746, 1.731523, 43.075225], [4.126007, 1.737353, 27.292123], [4.146118, 1.730676, 35.086446], [4.146747, 1.712563, 42.83806], [1.392261, 4.548399, 27.507517], [1.38134, 4.513031, 35.267736], [1.393202, 4.508277, 43.068035], [4.172241, 4.508877, 27.296598], [4.15484, 4.504175, 35.086446], [4.15713, 4.487392, 42.829143], [5.331441, 0.423888, 21.52792], [5.398508, 0.361454, 29.340641], [5.40869, 0.34802, 37.123434], [5.337707, 0.306722, 44.898247], [2.899758, 3.129839, 29.339676], [2.892268, 3.12152, 37.123434], [2.959403, 3.099744, 44.906842], [5.527821, 0.243846, 23.533567], [5.537229, 0.348354, 31.284406], [5.545035, 0.409542, 39.060571], [2.763921, 3.01016, 23.518402], [2.763729, 3.121853, 31.284406], [2.763909, 3.182975, 39.081216], [2.762818, 2.88699, 0.059485], [5.541, 0.268091, 27.400161], [5.537229, 0.348354, 35.177091], [5.536126, 0.43611, 42.937515], [2.760807, 3.042169, 27.395491], [2.763729, 3.121853, 35.177091], [2.773847, 3.211587, 42.985201], [2.757242, 0.27443, 25.474255], [2.764189, 0.346812, 33.230748], [2.767765, 0.405675, 41.00506], [5.532093, 3.047022, 25.424936], [5.536769, 3.120312, 33.230748], [5.540262, 3.179315, 41.004316], [2.767236, 0.279447, 21.69143], [2.765762, 0.324392, 29.348876], [2.763269, 0.349896, 37.123434], [2.765899, 0.439141, 44.867653], [5.536039, 3.096695, 29.342647], [5.537689, 3.123395, 37.123434], [-0.01109, 3.211583, 44.868209]]}}, "run_times": ["r²SCAN relaxation of a strained layer in the DFT code, 4 runs (20 atoms): 35 to 64 s each on 16 vCPUs (Intel Xeon).", "r²SCAN bands and permittivity of a strained layer in the DFT code, 2 runs (20 atoms): 129 to 169 s each on 16 vCPUs (Intel Xeon).", "r²SCAN, HSE06, dielectric-dependent hybrid and spin–orbit levels of a strained layer in the DFT code, 2 runs (20 atoms): 102 to 635 s each on 16 vCPUs (AMD EPYC, Intel Xeon).", "r²SCAN relaxation of the superlattice (120 atoms): 834 s on 16 vCPUs (Intel Xeon)."]}